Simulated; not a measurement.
{"formula": "LaMoO4", "space_group": "C2/c", "property": "surface energy and band edges", "of": {"face": "(1 1 -1)", "termination": "half a plane of O, with Mo at 0.68 Å, O at 0.88 Å, O at 1.33 Å, La at 1.76 Å, O at 1.94 Å, O at 2.67 Å, La at 2.85 Å, O at 3.28 Å, O at 3.73 Å, Mo at 3.93 Å, 2 O at 4.65 Å and Mo at 5.37 Å beneath it as cut"}, "method": {"name": "r²SCAN+U (U = 2.7 eV on Mo) on a slab, with HSE06 for the band edges that are marked so", "program": "dft", "known_error": "Magnets with a gap are untested, and on ten faces of other crystals ionisation energies were on average 0.8 eV too low in r²SCAN and 0.4 eV off in HSE06, and up to 1.7 and 1.1 too low. No slab in those tests had a U."}, "notes": ["Those differ slightly, which adds to the error of any difference between the runs, and can by itself fail a check.", "The slab was started in the crystal's magnetic order, and no other was tried at the face.", "The moments are sizes, for each element's outermost atoms, however deep those lie. Each is within a sphere whose radius is about 0.4 of its atom's shortest bond, so a change in that bond at the face changes the value by that alone.", "The cut leaves half of one plane on each side, and a face that ends in a whole plane can have very different values.", "The cut breaks 11.4 Mo–O (1.86 to 2.41 Å) and 5.7 La–O (2.51 Å) bonds per nm², for the two new faces together.", "In the slab's middle, the orbitals that have a U started from the crystal's own filling. Near its faces they went on from a thinner slab's, which had started from that too. The free atoms were slightly shaken. The outer ions' other fillings weren't searched, and one may lie lower.", "The slab is bare and stoichiometric. A learned potential (PET-OMat) chose its cut and starting positions, from which r²SCAN+U relaxed it, with its middle held. A reconstruction may have been missed.", "The remaining notes are on the crystal's structure and ground state.", "The gap in r²SCAN+U may be too narrow, but a U on Mo or W can also open a gap in a crystal that is really a metal.", "r²SCAN+U can choose the wrong magnetic order, or give one to a crystal that really has none.", "A U can give moments to a compound with one d electron that really has none, as it does the metal SrVO₃, and VO₂, whose ions really pair."], "caution": "Some of these results are doubtful; see the notes after them.", "structure": {"cell": {"a": 7.211, "b": 11.551, "c": 5.152, "beta": 129.69}, "sites": [["La", "4e", 0, 0.1333, 0.25], ["Mo", "4e", 0, 0.5966, 0.25], ["O", "8f", 0.1381, 0.2986, 0.6446], ["O", "8f", 0.2298, 0.4655, 0.187]], "relaxed_in": "r²SCAN+U (U = 2.7 eV on Mo)", "starting_structure": "a calculated one from the Alexandria database", "slab": {"atoms": 72, "thickness_A": 28.1, "surface_cell": {"a": 5.58, "b": 6.81, "gamma": 111.9}}}, "values": {"surface_energy_J_per_m2": 0.86, "ionisation_energy_eV": 6.02, "electron_affinity_eV": 4.9, "ionisation_energy_hse06_eV": 6.14, "electron_affinity_hse06_eV": 4.7, "gap_at_face_eV": 1.12, "tensile_surface_stress_averaged_over_directions_N_per_m": -1.2, "outer_atoms_move_out_from_slab_middle_A": {"O": 0.51}, "moment_within_spheres_of_topmost_atoms_μB": {"Mo": 0.4}, "their_moment_within_spheres_in_the_crystal_μB": {"Mo": 0.48}}, "ground_state": {"method": "r²SCAN+U", "program": "dft", "energy_above_hull_meV_per_atom": 10, "magnetic_order": "antiferromagnetic"}, "notes_on_the_results": {"notes": ["Relaxing forms new Mo–O bonds of 1.95 Å in place of severed ones.", "It moves O atoms by up to 1.7 Å, so the values are of a face that has rearranged, and may no longer end as it was cut.", "In HSE06 the crystal and the slab may have their open shells in different states, so its band edges are less sure.", "The remaining notes are on the crystal's structure and ground state.", "Learned potentials relaxed some other structures of this formula and put them higher, and DFT didn't calculate them, so one may still be lower.", "A U works against bonds between atoms of Mo or W, and favours moments in their place: in our tests with r²SCAN, it removed the pairs of MoO₂'s measured structure, and took the real La₂Mo₂O₇ from 9 to 67 meV per atom above the hull. Here such atoms have moments and lie near enough to bond, so those moments, the structure and any gap may be false, and the crystal may seem more stable than it is."]}, "run_times": {"this_property": ["The learned potential PET-OMat, first guess at the structure, which DFT may not use (24 atoms): 13 s on 4 vCPUs (AMD EPYC).", "The learned potential PET-OMat, screening and relaxations of candidate slabs, 4 runs: from 1.9 min (at most 96 atoms, 1 face) to 4.9 min (at most 96 atoms, 11 faces) on 16 vCPUs, summing to 14 min.", "r²SCAN+U relaxation in a fixed cell, 9 runs (spin-polarised): from 39 s (24 atoms, 30 k-points, 7 steps) to 5.3 min (72 atoms, 9 k-points, cell with vacuum, 8 steps) on 16 vCPUs (AMD EPYC), summing to 22 min.", "r²SCAN+U single point, 15 runs (spin-polarised): from 8 s (24 atoms, 40 k-points) to 2.6 min (72 atoms, 15 k-points, cell with vacuum) on 16 vCPUs (AMD EPYC), summing to 14 min.", "r²SCAN+U single point with band energies, 4 runs (spin-polarised): from 7 s (24 atoms, 24 k-points, bands at 1 k-point) to 5.7 min (72 atoms, 12 k-points, bands at 29 k-points, cell with vacuum) on 16 vCPUs (AMD EPYC), summing to 15 min.", "HSE06 single point with band energies (24 atoms, 24 k-points, bands at 3 k-points, spin-polarised): 52 s on 16 vCPUs (AMD EPYC).", "PBEsol+U single point, 2 runs (24 atoms, 8 k-points, spin-polarised): 7 to 11 s each on 4 vCPUs (Intel Xeon).", "PBEsol+U search for the lowest filling of the orbitals (24 atoms, 8 k-points, spin-polarised, light settings): 48 s on 4 vCPUs (AMD EPYC 9R45).", "HSE06 single point with band energies (24 atoms, 24 k-points, bands at 3 k-points, spin-polarised): 7.6 min on 16 vCPUs (AMD EPYC).", "HSE06 single point, 2 runs (48 atoms, 6 k-points, spin-polarised, cell with vacuum): 40 to 63 min each on 16 vCPUs (AMD EPYC).", "HSE06 single point (72 atoms, 4 k-points, spin-polarised, cell with vacuum): 43 min on 32 vCPUs (AMD EPYC).", "r²SCAN+U relaxation in a fixed cell (72 atoms, 6 k-points, spin-polarised, cell with vacuum, 15 steps): 54 min on 16 vCPUs (AMD EPYC).", "Together these used 84 vCPU-hours.", "These runs were for 4 cuts of its faces together."]}}